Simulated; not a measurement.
{"formula": "MgCoBO4", "space_group": "Pnma", "property": "point defect", "of": {"defect": "Pr on Mg's site"}, "method": {"name": "HSE06 supercell at one k-point, with the atoms held where r²SCAN left them after a search in PBEsol, and corrected for its size, with the 4f electrons of Pr held in the core, as many as Pr³⁺ has", "program": "VASP 6.6.1, with our DFT code for the band gap and the permittivities, and pydefect 0.10.1 for the correction", "known_error": "This sort of defect wasn't checked systematically, but donors' levels deeper than 0.1 eV were 0.3 eV from measured ones on average, and anion vacancies' 0.5 eV; any level at which the 4f shell of Pr gains or loses an electron is missing, and so is any charge that needs one."}, "notes": ["Charges from +1 to −1 were calculated, in a supercell of 112 atoms whose images lie 10.3 Å apart. There, at one mean-value k-point, away from Γ, VASP relaxed ten defect structures with PBEsol, and then, with r²SCAN, the best at each charge that the defect held. A relaxation stops, often at its first step in the second functional, once it is predicted to gain under 4 meV more in the first or 8 meV in the second, and that gain is counted. One that runs out of steps may have up to 50 meV left. The size correction (after Kumagai and Oba) uses a static permittivity of 6.6 to 9.0 by axis.", "Only the nearest neighbours are listed, so longer bonds may be left out. The host's Co may turn high-spin beside a defect, which wasn't sought, so lower states may have been missed.", "HSE06 may make the gap of a non-magnetic compound of Co far too wide, as it does pyrite's by over 1 eV, so levels may lie nearer one edge or both than is given.", "The remaining notes are on the crystal's structure and ground state.", "The gap in r²SCAN is typically 20 to 30% too narrow, by our tests."], "caution": "Some of these results are doubtful; see the notes after them.", "values": {"host_band_gap_eV": 4.4, "stable_charges": [1, 0], "transition_levels": [{"charges": "+1/0", "above_valence_band_eV": 3.24, "below_conduction_band_eV": 1.16}]}, "structure": {"cell": {"a": 9.837, "b": 5.682, "c": 4.319}, "sites": [["Mg", "4c", 0.2264, 0.25, 0.4898], ["Co", "4a", 0, 0, 0], ["B", "4c", 0.414, 0.25, 0.9151], ["O", "4c", 0.0532, 0.25, 0.7426], ["O", "4c", 0.4173, 0.25, 0.2526], ["O", "8d", 0.1501, 0.5398, 0.2782]], "relaxed_in": "r²SCAN", "starting_structure": "a guess, made by putting other elements into another crystal's structure, and relaxing or resizing it with learned potentials"}, "ground_state": {"method": "r²SCAN", "program": "our DFT code", "energy_above_hull_meV_per_atom": 0, "magnetic_order": "none"}, "notes_on_the_results": {"notes": ["VASP then ran HSE06 on two of the defect's structures and on the perfect cell, with the atoms held. Those are the states that were stable in r²SCAN or might become so, and the hybrid hasn't tested any other charge. The valence-band top is the perfect cell's highest level, moved by r²SCAN's step from its k-point to the true top, and the gap of 4.4 eV is HSE06's by our DFT code.", "As the Fermi level rises through the gap, the defect's charge goes from +1 to 0. (+1/0) lies 3.24 eV above the valence-band top and 1.16 eV below the conduction-band bottom. No negative state was found to be stable in the gap.", "Counting from the valence-band top, the study from r²SCAN's energies, in the same gap, has (+1/0) at 3.27 eV.", "At a charge of +1, it has 6 O at 2.18 to 2.39 Å, where Mg had 6 O at 2.02 to 2.14 Å, and lies 0.3 Å off the site. At a charge of 0, with one unpaired electron and 86% of the atoms' spin on one Co, it has 6 O at 2.16 to 2.41 Å, where Mg had 6 O at 2.02 to 2.14 Å, and lies 0.3 Å off the site.", "At a charge of 0, HSE06 leaves a force of 1.8 eV/Å, net of any in the perfect cell, on an atom, so that state might gain up to some tenths of an eV by relaxing.", "The 4f electrons of Pr are held in the core, so any band edge, level or trapping that they would bring is left out. At a charge of −1 the extra electrons spread widely from each of the search's usual starting structures that settled in PBEsol, whose conduction band lies too low. So four distorted starting structures were relaxed again at a k-point where that band lies 0.16 eV higher. None gave a settled structure with those electrons localised in the gap. A DX centre isn't ruled out."]}, "run_times": {"this_property": ["Our DFT code, r²SCAN single point (28 atoms, 40 k-points): 10 s on 4 vCPUs (Intel Xeon).", "Our DFT code, HSE06 single point with band energies (28 atoms, 48 k-points, bands at 2 k-points): 2.0 min on 16 vCPUs (Intel Xeon).", "Our DFT code, r²SCAN single point with band energies (28 atoms, 105 k-points, bands at 4 k-points): 15 s on 4 vCPUs (Intel Xeon).", "Our DFT code, r²SCAN DFPT Γ-point phonons, permittivity and Born charges with their ground state (28 atoms, 60 k-points, further k-points of its own for the field's response): 1.7 min on 16 vCPUs (Intel Xeon).", "pydefect, finite-size charge corrections, 11 runs: 2 to 3 s each on 4 vCPUs (AMD EPYC), summing to 26 s.", "Its runs, timed or not, include those on the perfect crystal, and the semilocal search for the defect's structures."]}}